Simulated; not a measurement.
{"material": "amorphous Ni₅₈Zr₃₅Si₇", "family": "amorphous metals", "design": {"base": "Ni", "second": "Si", "second_percent": 7, "third": "Zr", "third_percent": 35, "fourth": null, "fourth_percent": 0}, "nominal_atomic_percent": {"Ni": 58.0, "Si": 7.0, "Zr": 35.0}, "method": "One cell of this glass, which learned potentials quenched from the melt and DFT then relaxed. One cell's values scatter about the glass's. So fast a quench leaves more disorder than a real glass has, and the composition may really crystallise or unmix. VASP then calculated the cells in r²SCAN at one k-point, without spin. A cell counts as relaxed if no force is over 0.15 eV/Å. For the moduli, our DFT code relaxed the atoms of this cell further, to a tolerance of 0.01 eV/Å, in r²SCAN at one k-point, at VASP's volume and with spin treated as in VASP. No atom moved by more than 0.04 Å. Our DFT code then relaxed the atoms again under each of six strains, at ±1%. A cell gives no moduli if an atom then moves by over 0.15 Å. One k-point is coarse for a metal, so a finer mesh could move the moduli either way. The moduli are Voigt's averages, an upper bound. Neighbours are counted within the mean of their solid-angle shells, and their means are over the atoms. The mean bond length averages each kind of bond's median. The formation energy is from the elements' crystals and molecules, whose runs had their own cutoff and k-meshes, with no correction.", "check_against_measurements": {"summary": "Against measurements on amorphous metals, this method's mean error, and its root-mean-square error in a change, were: density 3% high and 9% (31 cases); Young's modulus 9% low and 17% (58 cases, and 2 with no value). Over amorphous materials of all sorts, they were 1% high and 2% for 50 bond lengths, and 1% high and 13% for 53 coordination numbers. No formation energy or thermal conductivity was compared. Magnetisations were compared almost only for alloys rich in Fe, Co and Ni. The spins start parallel, so a dilute alloy can keep a moment here and really be no ferromagnet, as Co₄₅Y₅₅ did, with 0.12 T. Moduli for which DFT relaxed the atoms under strain, as here, weren't compared with measurements. In those that were, a learned potential proposed how the atoms shift, which relaxes them less fully, and so gives stiffer values. So this record's method is probably further below measured moduli, on average, than that comparison shows.", "properties": {"density": {"bar": "missed, with an error in a change of 9%, against a bar of 5.5% and 80% for predicting no change", "least_change_taken_as_resolved": "10%"}, "Young's modulus": {"bar": "unchecked", "least_change_taken_as_resolved": "22%"}}}, "atoms_in_the_cell": {"Ni": 58, "Si": 7, "Zr": 35}, "density_g_per_cm3": 7.653, "youngs_modulus_gpa": 101.422, "mean_coordination": 11.78, "mean_bond_length_angstrom": 2.726, "formation_energy_ev_per_atom": -0.402, "bulk_modulus_gpa": 156.869, "shear_modulus_gpa": 36.424, "failures": [], "structure_from_the_learned_potential": {"cubic_cell_side_angstrom": 11.403, "positions_angstrom": {"Ni": [[2.63, 11.18, 7.185], [8.308, 10.956, 0.441], [7.222, 3.851, 2.049], [3.416, 2.328, 8.371], [8.068, 4.806, 4.288], [7.908, 8.856, 3.126], [8.979, 10.912, 7.711], [7.622, 1.519, 10.217], [0.995, 10.848, 5.375], [6.869, 1.39, 1.309], [4.838, 3.804, 1.026], [7.879, 2.215, 3.528], [10.465, 6.23, 1.193], [5.774, 7.607, 2.147], [3.886, 9.276, 6.309], [3.132, 4.741, 8.216], [0.235, 11.087, 7.718], [2.139, 8.53, 4.596], [0.185, 7.072, 6.173], [2.809, 2.279, 1.484], [2.521, 8.159, 10.833], [4.358, 1.484, 6.3], [6.336, 0.065, 4.234], [5.764, 1.903, 8.394], [1.34, 10.272, 2.984], [1.219, 3.279, 8.771], [9.484, 2.397, 6.835], [10.666, 11.297, 1.38], [10.807, 10.755, 10.23], [3.596, 6.159, 10.177], [8.416, 9.785, 5.433], [6.242, 5.465, 6.165], [4.381, 0.009, 8.767], [10.187, 2.1, 4.559], [1.358, 4.737, 6.546], [10.121, 6.597, 3.685], [10.589, 4.22, 8.205], [8.612, 4.69, 0.202], [4.002, 6.18, 1.245], [8.201, 0.83, 5.603], [3.745, 10.421, 11.086], [0.566, 1.781, 0.083], [5.063, 3.886, 9.815], [8.921, 9.333, 10.056], [3.632, 6.687, 3.652], [11.387, 8.043, 10.603], [9.616, 6.349, 7.682], [5.847, 7.954, 6.931], [5.24, 6.052, 8.476], [3.055, 4.342, 2.683], [0.94, 3.487, 4.246], [0.608, 8.021, 2.367], [1.424, 9.441, 9.11], [7.338, 8.458, 0.438], [0.921, 3.837, 1.601], [7.98, 8.759, 7.767], [4.888, 8.284, 11.37], [6.586, 7.981, 9.572]], "Si": [[7.349, 6.56, 7.971], [7.777, 1.346, 7.921], [10.282, 0.091, 5.886], [6.806, 3.314, 11.281], [5.133, 3.958, 7.553], [1.649, 8.948, 6.827], [3.254, 0.093, 1.766]], "Zr": [[8.863, 11.342, 3.217], [9.815, 8.878, 1.209], [4.73, 1.424, 11.017], [3.544, 6.664, 6.315], [6.059, 5.958, 11.117], [6.134, 10.786, 6.736], [0.995, 1.985, 6.473], [10.868, 8.982, 4.52], [0.765, 1.323, 2.906], [3.436, 3.664, 5.311], [6.703, 10.536, 9.806], [4.032, 8.737, 8.861], [8.284, 7.194, 5.464], [9.092, 6.816, 10.187], [5.029, 2.064, 2.998], [10.033, 4.034, 2.703], [10.96, 4.253, 10.736], [1.527, 6.304, 0.74], [2.675, 3.815, 10.803], [1.132, 6.389, 8.708], [10.291, 1.569, 9.077], [10.505, 8.826, 7.998], [10.259, 4.623, 5.773], [1.235, 5.965, 3.962], [7.922, 3.993, 8.714], [1.928, 0.713, 9.528], [9.323, 1.937, 0.668], [8.076, 6.433, 2.116], [3.454, 11.165, 4.546], [5.567, 8.61, 4.468], [1.226, 10.135, 0.392], [3.278, 8.682, 2.117], [5.924, 10.381, 1.718], [6.718, 2.871, 5.688], [5.557, 5.209, 3.468]]}}, "structure_relaxed_by_dft": {"cubic_cell_side_angstrom": 11.381, "positions_angstrom": {"Ni": [[2.637, 11.151, 7.23], [8.316, 10.877, 0.475], [7.166, 3.844, 2.046], [3.381, 2.329, 8.318], [8.069, 4.823, 4.303], [7.878, 8.821, 3.122], [8.999, 10.951, 7.646], [7.635, 1.579, 10.185], [1.032, 10.768, 5.436], [6.83, 1.33, 1.221], [4.783, 3.829, 0.992], [7.905, 2.204, 3.486], [10.456, 6.16, 1.191], [5.752, 7.586, 2.112], [3.874, 9.214, 6.278], [3.124, 4.742, 8.207], [0.243, 11.122, 7.749], [2.17, 8.495, 4.567], [0.227, 7.05, 6.198], [2.784, 2.274, 1.413], [2.52, 8.155, 10.765], [4.327, 1.477, 6.266], [6.328, 11.38, 4.232], [5.734, 1.943, 8.337], [1.301, 10.26, 3.0], [1.194, 3.305, 8.757], [9.515, 2.334, 6.844], [10.625, 11.234, 1.401], [10.771, 10.76, 10.262], [3.619, 6.159, 10.133], [8.368, 9.752, 5.422], [6.271, 5.48, 6.148], [4.416, 0.016, 8.768], [10.174, 2.074, 4.53], [1.396, 4.693, 6.499], [10.085, 6.607, 3.661], [10.525, 4.214, 8.24], [8.592, 4.629, 0.17], [3.969, 6.146, 1.219], [8.164, 0.842, 5.598], [3.729, 10.419, 11.042], [0.477, 1.78, 0.106], [5.037, 3.904, 9.774], [8.929, 9.283, 10.059], [3.582, 6.65, 3.603], [11.369, 8.067, 10.522], [9.631, 6.384, 7.676], [5.852, 7.963, 6.908], [5.263, 6.05, 8.436], [3.017, 4.32, 2.659], [0.9, 3.453, 4.258], [0.598, 8.008, 2.425], [1.465, 9.497, 9.094], [7.345, 8.422, 0.453], [0.893, 3.838, 1.618], [7.981, 8.81, 7.773], [4.898, 8.313, 11.328], [6.581, 8.011, 9.55]], "Si": [[7.369, 6.604, 7.971], [7.746, 1.362, 7.903], [10.29, 0.098, 5.845], [6.749, 3.324, 11.275], [5.115, 3.973, 7.491], [1.67, 8.89, 6.829], [3.257, 0.094, 1.763]], "Zr": [[8.828, 11.296, 3.24], [9.807, 8.801, 1.235], [4.704, 1.449, 10.978], [3.58, 6.591, 6.283], [6.055, 5.983, 11.099], [6.116, 10.746, 6.755], [1.026, 1.956, 6.485], [10.845, 8.957, 4.571], [0.775, 1.32, 2.882], [3.43, 3.611, 5.205], [6.708, 10.536, 9.863], [4.049, 8.764, 8.814], [8.284, 7.188, 5.459], [9.099, 6.779, 10.196], [5.044, 2.037, 2.943], [9.971, 4.026, 2.723], [10.977, 4.222, 10.759], [1.51, 6.357, 0.724], [2.663, 3.861, 10.77], [1.116, 6.328, 8.695], [10.248, 1.576, 9.113], [10.498, 8.842, 7.993], [10.24, 4.585, 5.787], [1.205, 5.922, 3.942], [7.847, 4.018, 8.684], [1.929, 0.745, 9.567], [9.263, 1.91, 0.745], [8.041, 6.39, 2.094], [3.492, 11.118, 4.515], [5.548, 8.599, 4.435], [1.216, 10.09, 0.399], [3.253, 8.657, 2.107], [5.889, 10.339, 1.712], [6.677, 2.86, 5.621], [5.539, 5.178, 3.465]]}}, "run_times": ["tight r²SCAN relaxation in our DFT code, 6 runs (100 atoms): 29 to 117 s each on 16 vCPUs (AMD EPYC, Intel Xeon).", "r²SCAN relaxations in our DFT code at a strain of each sign, 32 runs (100 atoms): 49 to 153 s each on 16 vCPUs (AMD EPYC, Intel Xeon)."]}